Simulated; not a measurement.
{"material": "Ag₃Sn on 6H-SiC(0001)", "family": "contacts to silicon carbide", "design": {"semiconductor": "6H-SiC", "face": "(0001)", "contact": "Ag3Sn"}, "name": "Ag₃Sn on 6H-SiC(0001)", "semiconductor": "6H-SiC", "semiconductor_face": "(0001)", "contact": "Ag3Sn", "contact_structure": "relaxed from COD 9011118", "contact_space_group": "Pmmn", "spin": "none, so any magnetic order is left out", "terminating_element": null, "segregated_element": null, "method": "Periodic cells of alternating semiconductor and contact, each with two interfaces and its own orientation of the contact, which takes the strain. The learned potential PET-MAD chose each cell's endings and arrangement. Our DFT code then relaxed all but the semiconductor's middle in r²SCAN (PAW, 480 eV). A barrier joins r²SCAN's Fermi level to the bulk's HSE06 band edges through the electrostatic potential in that middle, with spin–orbit coupling in the valence edge. It is the named face's, and the interface energy is the mean of that face's and the opposite one's. The interface energy is against the bulk semiconductor and the strained contact, whose strain energy is the learned potential's, at the chemical potentials given, which are in the middle of any range that is left free, and against the pure element for any added atoms. That with no reservoir has each cell at the potentials that favour it least, of those that the two crystals allow. A relaxation has settled once its forces are under 0.12 eV/Å and the next step promises under 0.03 eV, or once they are under 0.35 eV/Å and two steps have gained under 0.03 eV.", "check_against_measurements": {"summary": "This method failed its comparison with measurements on such contacts. Against 8 published barriers of cleanly laid or reacted contacts on bare 6H-SiC, it was 0.39 eV off (root mean square), and 0.18 eV too high on average. Seven more, on oxygen-covered 3C-SiC, were 0.71 eV too low. Over all 15, the difference between two contacts was 0.51 eV off, which is worse than the 0.41 eV of predicting none, and had the right sign in only 12 of 23 pairs that differ by 0.2 eV or more. Most compounds, and interface energies, are unchecked. The calculated gaps are 0.11 to 0.14 eV under the measured ones in Hara's thesis (Kyoto University). So these values are this method's, and aren't known to be a real contact's.", "properties": {}}, "notes": ["with one cell, the barrier is that of the arrangement found, and another search could give a different one", "on this polar face the barrier is rough, as the potential's slope in the semiconductor's middle is followed in a straight line to the face", "every interface is clean and at 0 K; the search lets the outer 3 to 4 Å of each crystal mix, which for a reactive metal can take up most or all of the contact, as that may be only 11 Å thick", "the search is short and can miss the lowest arrangement, and the barriers have no image lowering or band bending", "the k-mesh is shifted to leave out the zone's centre, so states at a band's very edge aren't sampled; a negative barrier means that the Fermi level lies in the band, and its size is rough", "VASP supplied the band edges' small steps from the k-mesh to the true extrema, and the spin–orbit shift", "the search could add or remove outer atoms, so the element that meets the contact needn't be the one that usually ends this face"], "electron_barrier_eV": 1.14, "hole_barrier_eV": 1.77, "hse06_band_gap_eV": 2.91, "interface_energy_J_per_m2": 1.68, "interface_energy_with_no_reservoir_J_per_m2": 1.7, "values_are": "means over the cells", "cells_without_a_result": 0, "barrier_standard_error_eV": 0.27, "barrier_standard_error_is": "from the 0.27 eV by which such a contact's cells usually scatter", "chemical_potentials_against_the_elements_eV": {"Si": -0.36, "C": -0.36, "Ag": -0.01, "Sn": -0.03}, "cells": [{"contact_face": "(100)", "contact_strains_percent": [2.2, 2.1], "area_angstrom2": 32.8, "formula": "C36Ag19Si36Sn9", "electron_barrier_eV": 1.14, "hole_barrier_eV": 1.77, "interface_energy_J_per_m2": 1.68, "rough_electron_barrier_at_the_opposite_face_eV": 2.33, "k_mesh": [6, 4, 1], "largest_force_eV_per_angstrom": 0.083, "relaxation_settled": true, "thickest_mixed_layer_angstrom": 0.0, "contact_atoms": 28, "contact_atoms_over_3.6_angstrom_from_the_semiconductors": 20, "structure_from_the_learned_potential": {"lattice_angstrom": [[0.0, 5.329, 0.0], [-6.153, 0.0, 0.0], [1.72, 0.89, 39.733]], "species": ["Sn", "Ag", "Ag", "Ag", "Ag", "Ag", "Sn", "Sn", "C", "C", "C", "C", "Si", "Si", "Si", "Si", "C", "C", "C", "C", "Si", "Si", "Si", "Si", "C", "C", "C", "C", "Si", "Si", "Si", "Si", "C", "C", "C", "C", "Si", "Si", "Si", "Si", "C", "C", "C", "C", "Si", "Si", "Si", "Si", "C", "C", "C", "C", "Si", "Si", "Si", "Si", "C", "C", "C", "C", "Si", "Si", "Si", "Si", "C", "C", "C", "C", "Si", "Si", "Si", "Si", "C", "C", "C", "C", "Si", "Si", "Si", "Si", "Sn", "Sn", "Ag", "Ag", "Ag", "Ag", "Ag", "Sn", "Ag", "Ag", "Ag", "Sn", "Ag", "Ag", "Ag", "Sn", "Ag", "Ag", "Ag", "Sn"], "cartesian_positions_angstrom": [[-3.234, 5.235, -15.02], [-0.086, 0.064, -14.943], [-1.613, 2.686, -14.938], [-4.643, 2.556, -14.938], [-3.102, 3.533, -12.613], [-4.571, 0.869, -12.605], [-6.049, 3.549, -12.557], [-1.582, 0.91, -12.529], [-3.076, 3.55, -10.369], [-4.621, 0.887, -10.366], [-6.153, 3.552, -10.339], [-1.543, 0.887, -10.324], [-3.104, 1.79, -9.797], [-4.593, 4.453, -9.801], [-1.561, 4.423, -9.785], [-6.134, 1.762, -9.78], [-4.617, 4.44, -7.87], [-1.538, 4.44, -7.869], [-3.078, 1.775, -7.868], [-0.003, 1.777, -7.866], [-3.08, -0.0, -7.252], [-4.614, 2.665, -7.251], [-6.152, 5.327, -7.251], [-1.543, 2.662, -7.25], [-3.078, 5.328, -5.343], [-4.617, 2.664, -5.343], [-0.001, -0.0, -5.342], [-1.54, 2.664, -5.342], [-4.615, 4.44, -4.729], [-0.001, 1.776, -4.729], [-1.54, 4.441, -4.729], [-3.078, 1.776, -4.729], [-4.615, 4.441, -2.831], [0.0, 1.776, -2.831], [-1.538, 4.441, -2.831], [-3.077, 1.776, -2.831], [0.0, 3.553, -2.204], [-1.538, 0.888, -2.204], [-3.077, 3.553, -2.204], [-4.615, 0.888, -2.204], [0.0, 3.553, -0.317], [-1.538, 0.888, -0.317], [-3.077, 3.553, -0.317], [-4.615, 0.888, -0.317], [-3.077, 5.329, 0.314], [-4.615, 2.664, 0.314], [0.0, 0.0, 0.314], [-1.538, 2.664, 0.314], [-3.077, 5.329, 2.206], [-4.615, 2.664, 2.206], [0.0, 0.0, 2.206], [-1.538, 2.664, 2.206], [0.0, 3.553, 2.831], [-1.538, 0.888, 2.831], [-3.077, 3.553, 2.831], [-4.615, 0.888, 2.831], [0.0, 3.553, 4.723], [-1.538, 0.888, 4.723], [-3.077, 3.553, 4.724], [-4.615, 0.889, 4.724], [-4.615, 4.442, 5.347], [-0.001, 1.776, 5.346], [-1.538, 4.441, 5.346], [-3.076, 1.776, 5.347], [-6.154, 1.777, 7.238], [-1.537, 4.442, 7.239], [-4.617, 4.444, 7.243], [-3.075, 1.778, 7.244], [-4.62, 2.664, 7.859], [-3.072, 5.326, 7.862], [-0.005, 5.334, 7.871], [-1.533, 2.67, 7.87], [-4.625, 2.664, 9.766], [-0.01, 0.007, 9.771], [-3.071, 5.324, 9.772], [-1.53, 2.672, 9.77], [-3.074, 1.782, 10.335], [-4.621, 4.447, 10.353], [-6.156, 1.777, 10.459], [-1.534, 4.44, 10.462], [-4.745, 4.442, 13.001], [-2.993, 1.816, 12.969], [-0.029, 1.771, 12.987], [-1.526, 4.437, 12.997], [-4.515, 0.932, 15.323], [-3.025, 3.56, 15.34], [-6.123, 3.461, 15.366], [-1.377, 0.809, 15.458], [-2.985, 1.763, 17.675], [-6.018, 1.776, 17.758], [-1.453, 4.318, 17.77], [-4.552, 4.418, 17.694], [-3.022, 3.486, 20.041], [-6.038, 3.487, 20.101], [-4.532, 0.873, 20.077], [-1.451, 0.88, 20.068], [-3.021, 1.77, 22.379], [-6.08, 1.767, 22.466], [-1.458, 4.327, 22.365], [-4.497, 4.406, 22.464]]}, "structure_relaxed_in_r2scan": {"lattice_angstrom": [[0.0, 5.329, 0.0], [-6.153, 0.0, 0.0], [1.744, 0.891, 39.6]], "species": ["Sn", "Ag", "Ag", "Ag", "Ag", "Ag", "Sn", "Sn", "C", "C", "C", "C", "Si", "Si", "Si", "Si", "C", "C", "C", "C", "Si", "Si", "Si", "Si", "C", "C", "C", "C", "Si", "Si", "Si", "Si", "C", "C", "C", "C", "Si", "Si", "Si", "Si", "C", "C", "C", "C", "Si", "Si", "Si", "Si", "C", "C", "C", "C", "Si", "Si", "Si", "Si", "C", "C", "C", "C", "Si", "Si", "Si", "Si", "C", "C", "C", "C", "Si", "Si", "Si", "Si", "C", "C", "C", "C", "Si", "Si", "Si", "Si", "Sn", "Sn", "Ag", "Ag", "Ag", "Ag", "Ag", "Sn", "Ag", "Ag", "Ag", "Sn", "Ag", "Ag", "Ag", "Sn", "Ag", "Ag", "Ag", "Sn"], "cartesian_positions_angstrom": [[-3.238, 5.205, -14.92], [-0.086, 0.057, -14.9], [-1.611, 2.656, -14.898], [-4.659, 2.574, -14.897], [-3.066, 3.529, -12.58], [-4.587, 0.879, -12.576], [-6.029, 3.584, -12.546], [-1.576, 0.906, -12.52], [-3.076, 3.55, -10.356], [-4.621, 0.886, -10.357], [-6.152, 3.552, -10.348], [-1.545, 0.886, -10.329], [-3.102, 1.788, -9.786], [-4.596, 4.451, -9.788], [-1.555, 4.426, -9.778], [-6.138, 1.768, -9.775], [-4.616, 4.44, -7.877], [-1.537, 4.442, -7.875], [-3.078, 1.775, -7.874], [-0.004, 1.778, -7.874], [-3.079, 0.002, -7.249], [-4.615, 2.667, -7.248], [-6.152, 5.329, -7.248], [-1.542, 2.666, -7.248], [-3.077, 5.331, -5.348], [-4.616, 2.667, -5.348], [-0.001, 0.004, -5.348], [-1.539, 2.668, -5.348], [-4.616, 4.442, -4.725], [-0.001, 1.778, -4.725], [-1.539, 4.443, -4.725], [-3.078, 1.778, -4.725], [-4.615, 4.441, -2.831], [0.0, 1.776, -2.831], [-1.538, 4.441, -2.831], [-3.077, 1.776, -2.831], [0.0, 3.553, -2.204], [-1.538, 0.888, -2.204], [-3.077, 3.553, -2.204], [-4.615, 0.888, -2.204], [0.0, 3.553, -0.317], [-1.538, 0.888, -0.317], [-3.077, 3.553, -0.317], [-4.615, 0.888, -0.317], [-3.077, 5.329, 0.314], [-4.615, 2.664, 0.314], [0.0, 0.0, 0.314], [-1.538, 2.664, 0.314], [-3.077, 5.329, 2.206], [-4.615, 2.664, 2.206], [0.0, 0.0, 2.206], [-1.538, 2.664, 2.206], [0.0, 3.553, 2.831], [-1.538, 0.888, 2.831], [-3.077, 3.553, 2.831], [-4.615, 0.888, 2.831], [0.0, 3.553, 4.727], [-1.538, 0.888, 4.727], [-3.077, 3.553, 4.728], [-4.615, 0.888, 4.728], [-4.616, 4.443, 5.351], [-0.0, 1.778, 5.35], [-1.538, 4.442, 5.349], [-3.076, 1.778, 5.35], [-6.154, 1.778, 7.248], [-1.538, 4.443, 7.247], [-4.618, 4.443, 7.251], [-3.076, 1.779, 7.251], [-4.62, 2.666, 7.872], [-3.074, 5.328, 7.87], [-0.005, 5.335, 7.883], [-1.533, 2.671, 7.879], [-4.62, 2.669, 9.786], [-0.008, 0.006, 9.791], [-3.073, 5.329, 9.784], [-1.53, 2.672, 9.788], [-3.072, 1.782, 10.337], [-4.619, 4.45, 10.369], [-6.154, 1.776, 10.47], [-1.538, 4.442, 10.465], [-4.749, 4.485, 13.012], [-2.996, 1.778, 12.974], [-0.015, 1.785, 12.978], [-1.549, 4.424, 12.985], [-4.534, 0.929, 15.333], [-3.033, 3.535, 15.333], [-6.109, 3.473, 15.355], [-1.405, 0.789, 15.404], [-2.975, 1.761, 17.662], [-6.032, 1.765, 17.701], [-1.428, 4.331, 17.755], [-4.53, 4.401, 17.682], [-3.035, 3.491, 20.016], [-6.024, 3.485, 20.069], [-4.53, 0.864, 20.049], [-1.442, 0.927, 20.035], [-3.003, 1.767, 22.368], [-6.097, 1.757, 22.437], [-1.474, 4.347, 22.304], [-4.51, 4.391, 22.407]]}}], "run_times": ["structure search with the learned potential PET-MAD, 2 runs (100 to 143 atoms): 568 to 915 s each on 16 vCPUs (AMD EPYC).", "r²SCAN relaxation in our DFT code (100 atoms): 67 s on 16 vCPUs (AMD EPYC).", "r²SCAN single point in our DFT code (100 atoms): 210 s on 16 vCPUs (AMD EPYC)."]}